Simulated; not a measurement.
{"material": "amorphous B₀.₈Dy₀.₂O₁.₅ on 4H-SiC", "family": "amorphous insulators on GaN and silicon carbide", "design": {"channel": "4H-SiC", "host": "B", "guest": "Dy", "share": 0.2, "nitrogen": 0}, "what": "one cell of amorphous B₀.₈Dy₀.₂O₁.₅", "formula": "Dy10B40O75", "method": "Quenched from the melt with the learned potential PET-MAD, which also gave the vibrations, and relaxed with its cell in r²SCAN (our DFT code). The gap with vibrations is from one snapshot, so its difference from the gap at rest is noisy. A gap is at Γ. It passes over one filled level for every 20 anions, and up to as many empty ones that are spread over fewer than ten atoms. The optical permittivity is from r²SCAN in VASP.", "check_against_measurements": {"summary": "Barriers for holes were compared with 18 photoemission values from three groups, mostly of simple oxides on GaN. A change of insulator within one group's values was 0.63 eV off, against 1.03 eV for predicting no change, but among the metal oxides alone it was hardly better than predicting no change. Barriers for electrons failed the same check (1.6 eV off, no better than no change), and oxynitrides, the interface's own dipole and the other properties are unchecked.", "properties": {"barrier for holes": {"bar": "missed, with an error in a change of 0.63 eV, where 0.5 was allowed and predicting no change gives 1.03", "least_change_taken_as_resolved": "0.65 eV"}}, "failed": {"barrier for electrons": "an error in a change of 1.63 eV, against a bar of 0.50 and 1.60 for predicting no change"}}, "known_limit": "Against 12 measured cases on GaN and SiC, ten of this method's conduction edges were within about 0.8 eV, as often high as low. MgO's was about 3 eV too low, and that of an oxide of Al and Ti 1.5 eV too high. So a change in the barrier for electrons between insulators was no better than predicting none. Where our DFT code holds a lanthanide's 4f shell in the core, it uses pslibrary's PAW files with an added f projector. That projector was set by agreement with VASP, so a repeat in VASP isn't wholly independent.", "caveats": ["The learned potential treated Dy as Y. DFT has Dy with its 4f shell in the core, so the edges leave out any 4f levels.", "By our own rule, a cell is partly crystallised if its cations' strongest Bragg peak is over half a perfect crystal's. Glassy ones have 0.15 to 0.4 of it, and some lie between.", "The hybrid's gaps of these glasses can miss those of real films by about 2 eV either way. Silica's is 9.9 eV against a measured 8.9 (Afanas'ev and Stesmans, 2000), and MgO's barriers on GaN are 2.3 eV for holes and 0.1 for electrons, against a measured 1.2 and 2.8 (Supardan and colleagues, 2019)."], "quench_ps": 14.1, "partly_crystallised": false, "density_g_cm3": 3.105, "optical_permittivity_zz": 2.33, "gap_ev": {"r2scan": 5.486, "hse06": 6.532, "dielectric_dependent_pbe0": 9.017, "dielectric_dependent_pbe0_with_vibrations": 8.854}, "cations": {"B": {"anions_around": 3.025, "median_bond_angstrom": 1.374}, "Dy": {"anions_around": 6.7, "median_bond_angstrom": 2.316}}, "largest_force_left_ev_angstrom": 0.048, "structure_from_learned_potential": {"lattice_angstrom": [[12.067, 0.0, 0.0], [0.0, 12.067, 0.0], [0.0, 0.0, 12.067]], "sites_fractional": [["Dy", 0.5035, 0.3, 0.7984], ["O", 0.1729, 0.2822, 0.3693], ["O", 0.0014, 0.3622, 0.6922], ["O", 0.5009, 0.1912, 0.1752], ["O", 0.4593, 0.3401, 0.2984], ["O", 0.3752, 0.8202, 0.8536], ["O", 0.5445, 0.115, 0.7552], ["B", 0.8834, 0.2081, 0.9871], ["O", 0.8592, 0.8738, 0.2208], ["O", 0.9907, 0.2351, 0.0079], ["O", 0.9606, 0.9639, 0.7948], ["O", 0.2174, 0.0872, 0.0234], ["O", 0.965, 0.5048, 0.2624], ["O", 0.3249, 0.2663, 0.1665], ["B", 0.9788, 0.7825, 0.6651], ["O", 0.2775, 0.7142, 0.7052], ["B", 0.414, 0.9167, 0.1987], ["B", 0.2353, 0.3192, 0.1222], ["Dy", 0.8722, 0.3881, 0.3873], ["Dy", 0.9498, 0.3748, 0.1268], ["O", 0.8191, 0.6896, 0.9579], ["B", 0.9044, 0.8716, 0.8187], ["B", 0.9463, 0.8023, 0.2349], ["B", 0.4237, 0.4461, 0.3241], ["B", 0.373, 0.4067, 0.6376], ["Dy", 0.0557, 0.093, 0.8993], ["B", 0.1324, 0.7553, 0.2655], ["O", 0.7212, 0.6302, 0.6327], ["O", 0.357, 0.5031, 0.5827], ["B", 0.5535, 0.561, 0.1139], ["B", 0.9969, 0.6096, 0.2525], ["B", 0.2402, 0.0187, 0.2729], ["O", 0.7198, 0.5713, 0.2697], ["O", 0.7507, 0.0153, 0.6912], ["Dy", 0.3808, 0.6917, 0.2987], ["Dy", 0.9371, 0.0241, 0.6135], ["B", 0.8013, 0.1852, 0.4822], ["O", 0.4831, 0.5776, 0.0307], ["O", 0.5418, 0.8075, 0.9499], ["O", 0.6465, 0.2368, 0.9127], ["B", 0.5184, 0.9066, 0.0029], ["O", 0.6979, 0.7664, 0.2597], ["B", 0.792, 0.8017, 0.9792], ["O", 0.8556, 0.1175, 0.9301], ["Dy", 0.6051, 0.3729, 0.5169], ["O", 0.7386, 0.8233, 0.075], ["B", 0.6113, 0.6409, 0.6081], ["O", 0.6312, 0.478, 0.1201], ["O", 0.5508, 0.5492, 0.5819], ["O", 0.1028, 0.6443, 0.2746], ["B", 0.4645, 0.7558, 0.8851], ["B", 0.273, 0.2789, 0.9271], ["O", 0.5635, 0.0039, 0.9748], ["B", 0.7103, 0.4748, 0.2046], ["B", 0.3556, 0.9437, 0.5841], ["O", 0.8164, 0.8779, 0.9009], ["O", 0.1397, 0.3406, 0.18], ["O", 0.4091, 0.018, 0.6506], ["O", 0.6595, 0.3555, 0.6928], ["B", 0.1868, 0.0106, 0.485], ["O", 0.2414, 0.0112, 0.3847], ["O", 0.8047, 0.288, 0.023], ["B", 0.2875, 0.79, 0.7922], ["B", 0.5141, 0.0587, 0.6631], ["O", 0.8297, 0.269, 0.7264], ["O", 0.2277, 0.3407, 0.0112], ["O", 0.1516, 0.0429, 0.2094], ["O", 0.4344, 0.9127, 0.0817], ["B", 0.4904, 0.5555, 0.9159], ["B", 0.7292, 0.3082, 0.9368], ["O", 0.9462, 0.8498, 0.5855], ["O", 0.0773, 0.7208, 0.6556], ["O", 0.5543, 0.6442, 0.1973], ["O", 0.2026, 0.2553, 0.8375], ["O", 0.7576, 0.3907, 0.8628], ["B", 0.4449, 0.5505, 0.5194], ["O", 0.4563, 0.3334, 0.6159], ["O", 0.9228, 0.6913, 0.2145], ["B", 0.2413, 0.2891, 0.7329], ["O", 0.4211, 0.6668, 0.4843], ["B", 0.7654, 0.821, 0.1867], ["O", 0.5081, 0.4578, 0.8738], ["O", 0.1794, 0.8302, 0.7986], ["B", 0.7494, 0.3452, 0.7564], ["O", 0.9226, 0.7734, 0.7672], ["O", 0.998, 0.1693, 0.7226], ["O", 0.7733, 0.0749, 0.5102], ["Dy", 0.0914, 0.2509, 0.5228], ["O", 0.7581, 0.4826, 0.5044], ["B", 0.7868, 0.5437, 0.5948], ["O", 0.2382, 0.7829, 0.2587], ["O", 0.4069, 0.8527, 0.5393], ["B", 0.461, 0.7559, 0.5481], ["O", 0.4766, 0.4813, 0.4227], ["O", 0.343, 0.0066, 0.2171], ["B", 0.1398, 0.0369, 0.0935], ["O", 0.8816, 0.5172, 0.6538], ["O", 0.5588, 0.743, 0.6056], ["O", 0.4592, 0.8485, 0.2689], ["O", 0.049, 0.8346, 0.264], ["O", 0.9327, 0.5249, 0.0137], ["O", 0.0499, 0.9927, 0.0457], ["O", 0.9085, 0.2132, 0.4998], ["O", 0.7285, 0.2601, 0.4419], ["B", 0.1047, 0.299, 0.2858], ["B", 0.9605, 0.4422, 0.6176], ["O", 0.9907, 0.2869, 0.2865], ["B", 0.6581, 0.6622, 0.2445], ["B", 0.4331, 0.2674, 0.2142], ["O", 0.4739, 0.6497, 0.8511], ["B", 0.7001, 0.0441, 0.5957], ["O", 0.3782, 0.239, 0.9267], ["O", 0.0889, 0.0607, 0.5074], ["O", 0.9986, 0.432, 0.5138], ["Dy", 0.4011, 0.1066, 0.0549], ["O", 0.2442, 0.9589, 0.5701], ["O", 0.3129, 0.3811, 0.7352], ["Dy", 0.6947, 0.0628, 0.8611], ["B", 0.1667, 0.7511, 0.7111], ["B", 0.9434, 0.2664, 0.7185], ["O", 0.219, 0.2385, 0.6396], ["O", 0.3639, 0.5147, 0.2634], ["B", 0.8775, 0.6063, 0.9857], ["O", 0.7794, 0.3915, 0.2222], ["O", 0.5891, 0.0459, 0.5765]]}, "structure_after_r2scan": {"lattice_angstrom": [[12.358, 0.234, 0.246], [0.234, 11.767, -0.372], [0.246, -0.372, 12.001]], "sites_fractional": [["Dy", 0.5099, 0.2862, 0.7981], ["O", 0.1553, 0.275, 0.3468], ["O", 0.9942, 0.3588, 0.6775], ["O", 0.4957, 0.2055, 0.1479], ["O", 0.4442, 0.3676, 0.2678], ["O", 0.37, 0.8437, 0.9052], ["O", 0.5601, 0.0969, 0.7498], ["B", 0.8888, 0.2067, 0.9662], ["O", 0.8425, 0.8729, 0.2238], ["O", 0.9931, 0.2352, 0.9812], ["O", 0.976, 0.9528, 0.7721], ["O", 0.2244, 0.0784, 0.0153], ["O", 0.9597, 0.5086, 0.2709], ["O", 0.3172, 0.2708, 0.1482], ["B", 0.0131, 0.7836, 0.6497], ["O", 0.3094, 0.7708, 0.7223], ["B", 0.4128, 0.9131, 0.1959], ["B", 0.2279, 0.315, 0.1013], ["Dy", 0.8657, 0.3754, 0.3738], ["Dy", 0.9504, 0.3858, 0.1068], ["O", 0.9198, 0.7504, 0.0134], ["B", 0.9231, 0.8597, 0.8008], ["B", 0.9321, 0.8157, 0.2509], ["B", 0.4078, 0.4608, 0.3355], ["B", 0.376, 0.3849, 0.6458], ["Dy", 0.0688, 0.0785, 0.8807], ["B", 0.072, 0.7769, 0.3743], ["O", 0.7043, 0.6268, 0.6402], ["O", 0.3541, 0.4861, 0.603], ["B", 0.5431, 0.5487, 0.1217], ["B", 0.9877, 0.6131, 0.2854], ["B", 0.2415, 0.0233, 0.2589], ["O", 0.7336, 0.599, 0.2177], ["O", 0.7642, 0.9999, 0.6766], ["Dy", 0.3224, 0.7195, 0.3654], ["Dy", 0.9455, 0.0149, 0.5955], ["B", 0.8074, 0.1712, 0.4672], ["O", 0.4611, 0.5486, 0.0519], ["O", 0.5354, 0.7839, 0.9778], ["O", 0.6539, 0.2289, 0.9079], ["B", 0.5432, 0.8967, 0.0158], ["O", 0.6699, 0.7909, 0.2279], ["B", 0.8381, 0.8217, 0.9855], ["O", 0.862, 0.1085, 0.9159], ["Dy", 0.6054, 0.3619, 0.5137], ["O", 0.7489, 0.8459, 0.0575], ["B", 0.5971, 0.6351, 0.6201], ["O", 0.6271, 0.4675, 0.1172], ["O", 0.5414, 0.5395, 0.5957], ["O", 0.0434, 0.6626, 0.3679], ["B", 0.4451, 0.7532, 0.9247], ["B", 0.2743, 0.251, 0.9085], ["O", 0.5721, 0.9817, 0.9532], ["B", 0.7157, 0.4849, 0.1827], ["B", 0.367, 0.9478, 0.5701], ["O", 0.8384, 0.8706, 0.8851], ["O", 0.1327, 0.343, 0.1611], ["O", 0.4259, 0.0107, 0.6419], ["O", 0.6608, 0.3415, 0.683], ["B", 0.1978, 0.0123, 0.472], ["O", 0.2522, 0.0219, 0.3706], ["O", 0.8111, 0.2949, 0.0035], ["B", 0.3009, 0.8386, 0.8221], ["B", 0.5313, 0.0419, 0.655], ["O", 0.8318, 0.2653, 0.7227], ["O", 0.2228, 0.3247, 0.9886], ["O", 0.1519, 0.0337, 0.2003], ["O", 0.498, 0.9329, 0.1201], ["B", 0.4607, 0.5439, 0.9353], ["B", 0.7283, 0.3081, 0.9286], ["O", 0.9759, 0.833, 0.5621], ["O", 0.1248, 0.7598, 0.658], ["O", 0.5471, 0.6413, 0.1998], ["O", 0.2105, 0.2143, 0.8184], ["O", 0.7397, 0.3944, 0.8564], ["B", 0.4364, 0.536, 0.5381], ["O", 0.4641, 0.3143, 0.6164], ["O", 0.9545, 0.6997, 0.2001], ["B", 0.2435, 0.2643, 0.7195], ["O", 0.4056, 0.6532, 0.5147], ["B", 0.7531, 0.8363, 0.1707], ["O", 0.4882, 0.4532, 0.8706], ["O", 0.1964, 0.889, 0.8128], ["B", 0.7452, 0.3415, 0.7495], ["O", 0.9462, 0.7589, 0.7423], ["O", 0.0001, 0.1632, 0.7088], ["O", 0.7853, 0.0599, 0.4978], ["Dy", 0.0869, 0.2487, 0.5088], ["O", 0.7471, 0.4788, 0.4972], ["B", 0.7717, 0.5385, 0.5933], ["O", 0.1701, 0.8042, 0.402], ["O", 0.4078, 0.8448, 0.5173], ["B", 0.4529, 0.748, 0.5599], ["O", 0.4673, 0.4665, 0.4343], ["O", 0.3413, 0.0085, 0.1972], ["B", 0.1445, 0.0326, 0.0816], ["O", 0.8618, 0.5087, 0.6508], ["O", 0.5443, 0.7419, 0.6188], ["O", 0.3965, 0.8235, 0.2511], ["O", 0.9985, 0.8531, 0.3282], ["O", 0.9581, 0.5558, 0.0477], ["O", 0.0562, 0.993, 0.0336], ["O", 0.911, 0.2014, 0.4805], ["O", 0.7324, 0.2447, 0.4293], ["B", 0.0937, 0.2955, 0.2628], ["B", 0.9455, 0.4366, 0.6082], ["O", 0.9839, 0.2824, 0.257], ["B", 0.6488, 0.6775, 0.2168], ["B", 0.4231, 0.2846, 0.1885], ["O", 0.4239, 0.6461, 0.8918], ["B", 0.7141, 0.0264, 0.5833], ["O", 0.3796, 0.2148, 0.9096], ["O", 0.0959, 0.0532, 0.4966], ["O", 0.9824, 0.4258, 0.5016], ["Dy", 0.4081, 0.095, 0.0418], ["O", 0.2617, 0.9774, 0.5573], ["O", 0.3166, 0.3504, 0.7394], ["Dy", 0.7069, 0.0475, 0.8533], ["B", 0.199, 0.8048, 0.7195], ["B", 0.9423, 0.2622, 0.7095], ["O", 0.2152, 0.2369, 0.6177], ["O", 0.3365, 0.5425, 0.3131], ["B", 0.9417, 0.6622, 0.0791], ["O", 0.7843, 0.4022, 0.2103], ["O", 0.6058, 0.0224, 0.5655]]}, "run_times": ["r²SCAN and HSE06 on the channel's crystal in our DFT code (8 atoms): 8 s on 16 vCPUs (Intel Xeon).", "melt, quench and vibrations of the glass with PET-MAD, 6 runs (125 atoms): 2,394 to 2,657 s each on 4 vCPUs (AMD EPYC).", "r²SCAN relaxation of the glass in our DFT code, 6 runs (125 atoms): 428 to 557 s each on 16 vCPUs (AMD EPYC, Intel Xeon).", "levels of the glass in our DFT code, once with HSE06 and twice with dielectric-dependent PBE0, 6 runs (125 atoms): 253 to 632 s each on 16 vCPUs (AMD EPYC, Intel Xeon).", "melt and quench of the insulator on the channel with PET-MAD, 10 runs (295 atoms): 1,075 to 2,042 s each on 16 vCPUs (AMD EPYC, Intel Xeon).", "r²SCAN relaxation of the stack in our DFT code, 10 runs (391 atoms): 254 to 559 s each on 16 vCPUs (AMD EPYC, Intel Xeon)."]}